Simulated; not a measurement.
{"film": "amorphous In–Zn oxide (In:Zn = 5:1)", "defect": "one H in an oxygen vacancy", "method": "Plane-wave PAW DFT in VASP 6.6.1, with the potentials In_d, Ga_d_GW, Zn, O and H, at 450 eV, in a periodic amorphous cell of about 72 metal atoms, made self-consistent at the one k-point (¼, ¼, ¼). Each run begins with a rough one in PBEsol, which in a charged cell gives a BRMIX warning, as it starts from neutral atoms. Every run is a single point at a structure that r²SCAN relaxed in our DFT code, in a cell that a learned potential had quenched. A defect's structure is a minimum from a search about one site. It needn't be the lowest there, nor its charge the stable one. The cell has one defect for about 100 O, and a uniform background cancels any charge. Its O are matched to the perfect film's by the least movement, which also names any vacant site, and a distance from the defect is from the nearest of that site and its H. r²SCAN and LAK are meta-GGAs, and HSE06 is a screened hybrid. A hyperfine coupling, as ESR or ENDOR sees it, is between the cell's one unpaired electron and a nucleus, with the atoms at rest, scalar relativity and no spin–orbit coupling. It has an isotropic (Fermi contact) part and a dipolar one, and its principal values include both. The core's polarisation is included for O, and left out for the metals. The nuclear g-factors are 5.586 for ¹H, −0.758 for ¹⁷O, 1.231 for ¹¹⁵In, 1.344 for ⁶⁹Ga and 0.350 for ⁶⁷Zn, from PySCF's table. An atom's spin is that within its own sphere, so the atoms' spins add up to less than one, and H's small sphere holds only about 37% of a neutral H atom's. The spread is the share of the atoms over which the spin lies, by the participation ratio of their spins' sizes. The pattern's standard deviation is that in field of all the ESR lines together, resolved splittings included, from the couplings of all the cell's In, Ga and H, taken as those isotopes, over all directions, at a g of 2 and in a much greater field. It isn't one line's width, and where one nucleus gives most of it, ESR may see separate lines. In, Ga and Zn count as bonded to O within 2.65, 2.35 and 2.5 Å, and to H within 2.45, 2.2 and 2.25, and H to O within 1.3. Sites with no such form, which can be most of them, give no value. Two sites that lead to one form count once, and a quantity is over those that have it in all its methods.", "film's_making": "The film is modelled by 7 cubic, periodic and stoichiometric cells of 174 atoms, with no surface and no hydrogen of their own. A learned potential cooled each from a melt, at 30 K/ps from 1,900 to 700 K, at no pressure. Most compositions were cooled more slowly, but those like this one then tend to crystallise. 1 more of this film's cells was dropped for beginning to crystallise. r²SCAN relaxed the cells to zero pressure, though a cube keeps a shear stress of about 1 GPa, and aged them: it put a vacancy (neutral, and +2) or a proton at each O, or a hydride beside each metal atom, relaxed, undid that and relaxed again, and kept any form that was over 0.04 eV lower with no O–O or metal–metal bond. A wider search can still find lower ones. A sputtered or ALD film isn't made so, and its structure may differ.", "known_errors": "Such a form is almost never the stable one, and many sites have none. Of about 2,100, 99% lay over the mean of the two neighbouring charges in HSE06, and a neutral H atom by 1.7 to 3.2 eV. In eight small radicals in r²SCAN, each element's largest principal values were on average within 3% of those of PySCF with all electrons. In another, whose spin lies in a p orbital of O, r²SCAN's isotropic part there was 50% too large, and HSE06's 4%. At a Zn with spin in its d shell, the core's term that is left out can exceed the isotropic coupling. In six defects' cells in r²SCAN, four k-points moved the largest isotropic coupling by at most 3%, though in three the gap closed, so a larger cell, which wasn't tried, might not hold the electron so. LAK's and HSE06's values are at r²SCAN's structure, and would differ at their own. No second code has repeated a film.", "lab_check": "Against the largest principal values at ten nuclei, of interstitial Zn in ZnSe, H in CaF₂, muonium in MgO and the radicals ZnH, GaO and InO, HSE06's median miss was 5%, with eight within 30%, which passes our bars of 15% and three quarters. r²SCAN's was 5%, and LAK's 6%. But the only Ga and In among them, in GaO and InO, were 46 and 68% too small in HSE06, 30 and 44% in r²SCAN, and 10 and 12% in LAK. We found no measured coupling of a vacancy, or in a film.", "summary_of": "Hyperfine couplings", "density_g/cm³": 6.63, "cells": 5, "the standard deviation of the whole ESR pattern at charge 0 (with one electron trapped on metals), in mT": {"values": 7, "how_many_of_those_are_of_a_form_that": {"is shallow in r²SCAN, and may ionise in a larger cell": 7, "lies over another that a wider search found at its site": 2, "is a separate and much higher structure": 1, "relaxes to another structure in HSE06, and ionises": 1}, "mean": {"r²SCAN": 300.7, "LAK": 313.0, "HSE06": 322.1}, "standard_deviation": {"r²SCAN": 97.8, "LAK": 107.0, "HSE06": 103.5}, "most": {"r²SCAN": 427.3, "LAK": 447.1, "HSE06": 454.3}}, "¹H's isotropic coupling at an H that isn't a hydroxyl's at charge 0 (with one electron trapped on metals), in MHz": {"values": 7, "how_many_of_those_are_of_a_form_that": {"is shallow in r²SCAN, and may ionise in a larger cell": 7, "lies over another that a wider search found at its site": 2, "is a separate and much higher structure": 1, "relaxes to another structure in HSE06, and ionises": 1}, "mean": {"r²SCAN": 53, "LAK": 47, "HSE06": 43}, "standard_deviation": {"r²SCAN": 28, "LAK": 26, "HSE06": 23}}, "¹¹⁵In's isotropic coupling at the metal with the most spin at charge 0 (with one electron trapped on metals), in MHz": {"values": 7, "how_many_of_those_are_of_a_form_that": {"is shallow in r²SCAN, and may ionise in a larger cell": 7, "lies over another that a wider search found at its site": 2, "is a separate and much higher structure": 1, "relaxes to another structure in HSE06, and ionises": 1}, "mean": {"r²SCAN": 2807, "LAK": 2939, "HSE06": 3013}, "standard_deviation": {"r²SCAN": 1108, "LAK": 1192, "HSE06": 1172}, "most": {"r²SCAN": 4160, "LAK": 4354, "HSE06": 4424}}}